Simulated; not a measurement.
{"formula": "SrMnTa2N4", "space_group": "Cmcm", "property": "plasma frequency and Fermi velocity", "method": {"name": "r²SCAN", "program": "The DFT code and BoltzTraP2 26.3.1", "known_error": "In our tests on 28 metals, its plasma frequencies missed the measured ones by 13% in the median and were mostly too high, most of all in the magnets Fe and FeSn, at 1.7 and 2.6 times the measured."}, "notes": ["These are the figures of the magnetic order that is given, and can change much with that order.", "The remaining notes are on the crystal's structure and ground state.", "r²SCAN can give a metal moments that are too large, or that the real one lacks, and can choose the wrong order."], "caution": "Some of these results are doubtful; see the notes after them.", "values": {"plasma_frequency_eV": null, "rms_fermi_velocity_1e5_m_per_s": null, "resistivity_times_mean_free_path_1e-16_ohm_m2": null}, "structure": {"cell": {"a": 3.193, "b": 10.921, "c": 10.943}, "sites": [["Sr", "4c", 0, 0.1013, 0.25], ["Mn", "4c", 0, 0.8315, 0.25], ["Ta", "8f", 0, 0.3705, 0.0479], ["N", "4a", 0, 0, 0], ["N", "4c", 0, 0.4287, 0.25], ["N", "8f", 0, 0.2686, 0.6057]], "relaxed_in": "r²SCAN", "starting_structure": "a calculated one from the Alexandria database"}, "ground_state": {"method": "r²SCAN", "program": "dft", "energy_above_hull_meV_per_atom": 115, "magnetic_order": "antiferromagnetic"}, "notes_on_the_results": {"notes": ["The sums over the Fermi surface are at 300 K, without spin–orbit coupling. The plasma frequency is Drude's, unscreened. All electrons are taken to have one mean free path λ, which isn't calculated. Correlations that make electrons heavier are left out. The figures below failed a check, so they are only a guide, and aren't given as values.", "The plasma frequency is 1.29 eV along a, 0.72 along c and 0.41 along b, with a root mean square of 0.88. The root-mean-square velocity is 2.75 × 10⁵ m/s. On their own k-mesh, these sums have 0.047 states per eV and atom at the Fermi level.", "The resistivity times λ is 95.8 × 10⁻¹⁶ Ω m² along a, 295 along c and 720 along b, with a harmonic mean of 197.", "These figures fail our check of the slopes at some points, where the interpolated ones are about 7% too shallow.", "The remaining notes are on the crystal's structure and ground state.", "In its magnetic order, a distortion strains the crystal by up to 0.4% and shifts atoms by up to 0.06 Å, which is averaged out in the structure that is given.", "The ground state's bands, in r²SCAN, touch or overlap only slightly, and that functional can close a real gap."]}, "run_times": {"this_property": ["r²SCAN single point with band energies, 33 runs (32 atoms, 288 k-points, spin-polarised): from 60 s (bands at 72 k-points) to 5.7 min (bands at 567 k-points) on 16 vCPUs, summing to 1.8 h.", "BoltzTraP2, band interpolation and Boltzmann transport, 4 runs (32 atoms, 16 bands): from 4 s (72 irreducible k-points) to 12 s (1,200 irreducible k-points) on 4 vCPUs (AMD EPYC), summing to 25 s.", "BoltzTraP2, band interpolation and Boltzmann transport, 2 runs (32 atoms, 16 bands): 32 s (3,245 irreducible k-points) and 3.8 min (9,070 irreducible k-points) on 32 vCPUs (AMD EPYC).", "Together these used 31 vCPU-hours."]}}